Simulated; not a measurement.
{"formula": "TaPd6Pt", "space_group": "I4/mmm", "property": "Bader charges", "method": {"name": "r²SCAN, with Bader's analysis of the density", "program": "our DFT code", "known_error": "In our tests on over 100 crystals, our DFT code's and VASP's mean charges of an element differed by 0.01 e in the median, and by about 0.3 e at most, in perchlorates, where our DFT code's match a calculation with all the electrons."}, "notes": ["Sites are numbered by element in the order of the structure's list, and are given only where an element's atoms differ by 0.05 e or more.", "A Bader charge is not an oxidation state: in a salt it's usually smaller, and in an alloy it also counts how the atoms share the space.", "Our own script averages the atoms' charges, and gives any maximum of the density on a bond between two like atoms of a non-metal or metalloid to those atoms.", "Electrons between the atoms, as in an electride, count as an atom's unless the density has a maximum there.", "The values leave out spin–orbit coupling."], "structure": {"cell": {"a": 3.949, "c": 15.559}, "sites": [["Ta", "2a", 0, 0, 0], ["Pd", "4e", 0, 0, 0.2519], ["Pd", "8g", 0, 0.5, 0.1217], ["Pt", "2b", 0, 0, 0.5]], "relaxed_in": "r²SCAN", "starting_structure": "a calculated one from the Alexandria database"}, "values": {"mean_charges_e": {"Ta": 1.75, "Pd": -0.17, "Pt": -0.71}, "charges_of_unlike_sites_e": {"Pd1": -0.08, "Pd2": -0.22}, "mean_basin_volumes_Å3": {"Ta": 12.2, "Pd": 15.3, "Pt": 17.2}}, "ground_state": {"method": "r²SCAN", "program": "our DFT code", "energy_above_hull_meV_per_atom": 16, "magnetic_order": "none"}, "run_times": {"this_property": ["Our DFT code, r²SCAN single point with Bader charges (8 atoms, 800 k-points): 20 s on 4 vCPUs (AMD EPYC)."]}}